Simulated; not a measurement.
{"series": "Hyperfine couplings: added H atoms in amorphous In–Ga–Zn oxides with In:Zn = 1:1", "what_changes": "Ga's share of the cations, and the rate of cooling where the members' names differ in it", "about": "These values are gathered from the members' own records, and the series may have further members that aren't given here. A pair of members is compared in the methods that have both. The methods disagree on it if two put it in opposite orders, each by more than any stated margin, and it's otherwise too close to tell if one is within that margin. Signs are counted likewise. A percentage is null where the mean size is within the margin. Agreement between methods doesn't show that they're right.", "quantities": [{"quantity": "the mean over a film of the standard deviation of the whole ESR pattern at charge 0 (with a neutral H atom or a hole on O), in mT", "methods_and_checks": ["Plane-wave PAW DFT in VASP 6.6.1, with the potentials In_d, Ga_d_GW, Zn, O and H, at 450 eV, in a periodic amorphous cell of about 72 metal atoms, made self-consistent at the one k-point (¼, ¼, ¼). Each run begins with a rough one in PBEsol, which in a charged cell gives a BRMIX warning, as it starts from neutral atoms. Every run is a single point at a structure that r²SCAN relaxed in our DFT code, in a cell that a learned potential had quenched. A defect's structure is a minimum from a search about one site. It needn't be the lowest there, nor its charge the stable one. The cell has one defect for about 100 O, and a uniform background cancels any charge. Its O are matched to the perfect film's by the least movement, which also names any vacant site, and a distance from the defect is from the nearest of that site and its H. r²SCAN and LAK are meta-GGAs, and HSE06 is a screened hybrid. A hyperfine coupling, as ESR or ENDOR sees it, is between the cell's one unpaired electron and a nucleus, with the atoms at rest, scalar relativity and no spin–orbit coupling. It has an isotropic (Fermi contact) part and a dipolar one, and its principal values include both. The core's polarisation is included for O, and left out for the metals. The nuclear g-factors are 5.586 for ¹H, −0.758 for ¹⁷O, 1.231 for ¹¹⁵In, 1.344 for ⁶⁹Ga and 0.350 for ⁶⁷Zn, from PySCF's table. An atom's spin is that within its own sphere, so the atoms' spins add up to less than one, and H's small sphere holds only about 37% of a neutral H atom's. The spread is the share of the atoms over which the spin lies, by the participation ratio of their spins' sizes. The pattern's standard deviation is that in field of all the ESR lines together, resolved splittings included, from the couplings of all the cell's In, Ga and H, taken as those isotopes, over all directions, at a g of 2 and in a much greater field. It isn't one line's width, and where one nucleus gives most of it, ESR may see separate lines. In, Ga and Zn count as bonded to O within 2.65, 2.35 and 2.5 Å, and to H within 2.45, 2.2 and 2.25, and H to O within 1.3. Such a form is almost never the stable one, and many sites have none. Of about 2,100, 99% lay over the mean of the two neighbouring charges in HSE06, and a neutral H atom by 1.7 to 3.2 eV. In eight small radicals in r²SCAN, each element's largest principal values were on average within 3% of those of PySCF with all electrons. In another, whose spin lies in a p orbital of O, r²SCAN's isotropic part there was 50% too large, and HSE06's 4%. At a Zn with spin in its d shell, the core's term that is left out can exceed the isotropic coupling. In six defects' cells in r²SCAN, four k-points moved the largest isotropic coupling by at most 3%, though in three the gap closed, so a larger cell, which wasn't tried, might not hold the electron so. LAK's and HSE06's values are at r²SCAN's structure, and would differ at their own. No second code has repeated a film. Against the largest principal values at ten nuclei, of interstitial Zn in ZnSe, H in CaF₂, muonium in MgO and the radicals ZnH, GaO and InO, HSE06's median miss was 5%, with eight within 30%, which passes our bars of 15% and three quarters. r²SCAN's was 5%, and LAK's 6%. But the only Ga and In among them, in GaO and InO, were 46 and 68% too small in HSE06, 30 and 44% in r²SCAN, and 10 and 12% in LAK. We found no measured coupling of a vacancy, or in a film. Sites with no such form, which can be most of them, give no value. Two sites that lead to one form count once, and a quantity is over those that have it in all its methods. The methods share their atoms, so they can agree on a difference that is only the sample's scatter."], "members": [{"member": "In:Ga:Zn = 1:0:1, cooled at 10 K/ps", "note": "Over 10 values, with a standard error of about 1.4. In 8, the form relaxes to another structure in HSE06, and ionises.", "r²SCAN": 17.2, "LAK": 16.9, "HSE06": 20.1}, {"member": "In:Ga:Zn = 2:1:2, cooled at 10 K/ps", "note": "Over 6 values, with a standard error of about 1.2. In 6, the form relaxes to another structure in HSE06, and ionises.", "r²SCAN": 17.5, "LAK": 17.3, "HSE06": 20.2}, {"member": "In:Ga:Zn = 1:1:1, cooled at 10 K/ps", "note": "Over 17 values, with a standard error of about 1.0. In 9, the form relaxes to another structure in HSE06, and ionises. In 2, the form relaxes to another structure in HSE06.", "r²SCAN": 18.7, "LAK": 18.4, "HSE06": 21.0}, {"member": "In:Ga:Zn = 1:2:1, cooled at 10 K/ps", "note": "Over 9 values, with a standard error of about 1.2. In 1, the form relaxes to another structure in HSE06, and ionises. In 3, the form relaxes to another structure in HSE06.", "r²SCAN": 19.6, "LAK": 19.6, "HSE06": 20.3}], "agreement": {"margin": 1.9, "all methods": {"on_each_member's_sign": {"agree": 4, "disagree": 0}, "on_each_pair's_order": {"agree": 0, "disagree": 0, "too_close_to_tell": 6}}, "LAK against r²SCAN": {"on_each_member's_sign": {"agree": 4, "disagree": 0}, "on_each_pair's_order": {"agree": 2, "disagree": 0, "too_close_to_tell": 4}, "mean_difference": -0.2, "mean_absolute_difference_as_percent_of_the_mean_size": 1.1, "mean_absolute_difference_in_changes_between_members_as_percent_of_their_mean_size": null}, "HSE06 against r²SCAN": {"on_each_member's_sign": {"agree": 4, "disagree": 0}, "on_each_pair's_order": {"agree": 0, "disagree": 0, "too_close_to_tell": 6}, "mean_difference": 2.15, "mean_absolute_difference_as_percent_of_the_mean_size": 11.8, "mean_absolute_difference_in_changes_between_members_as_percent_of_their_mean_size": null}}}, {"quantity": "the mean over a film of ¹H's isotropic coupling at an H that isn't a hydroxyl's at charge 0 (with a neutral H atom or a hole on O), in MHz", "methods_and_checks": ["Plane-wave PAW DFT in VASP 6.6.1, with the potentials In_d, Ga_d_GW, Zn, O and H, at 450 eV, in a periodic amorphous cell of about 72 metal atoms, made self-consistent at the one k-point (¼, ¼, ¼). Each run begins with a rough one in PBEsol, which in a charged cell gives a BRMIX warning, as it starts from neutral atoms. Every run is a single point at a structure that r²SCAN relaxed in our DFT code, in a cell that a learned potential had quenched. A defect's structure is a minimum from a search about one site. It needn't be the lowest there, nor its charge the stable one. The cell has one defect for about 100 O, and a uniform background cancels any charge. Its O are matched to the perfect film's by the least movement, which also names any vacant site, and a distance from the defect is from the nearest of that site and its H. r²SCAN and LAK are meta-GGAs, and HSE06 is a screened hybrid. A hyperfine coupling, as ESR or ENDOR sees it, is between the cell's one unpaired electron and a nucleus, with the atoms at rest, scalar relativity and no spin–orbit coupling. It has an isotropic (Fermi contact) part and a dipolar one, and its principal values include both. The core's polarisation is included for O, and left out for the metals. The nuclear g-factors are 5.586 for ¹H, −0.758 for ¹⁷O, 1.231 for ¹¹⁵In, 1.344 for ⁶⁹Ga and 0.350 for ⁶⁷Zn, from PySCF's table. An atom's spin is that within its own sphere, so the atoms' spins add up to less than one, and H's small sphere holds only about 37% of a neutral H atom's. The spread is the share of the atoms over which the spin lies, by the participation ratio of their spins' sizes. The pattern's standard deviation is that in field of all the ESR lines together, resolved splittings included, from the couplings of all the cell's In, Ga and H, taken as those isotopes, over all directions, at a g of 2 and in a much greater field. It isn't one line's width, and where one nucleus gives most of it, ESR may see separate lines. In, Ga and Zn count as bonded to O within 2.65, 2.35 and 2.5 Å, and to H within 2.45, 2.2 and 2.25, and H to O within 1.3. Such a form is almost never the stable one, and many sites have none. Of about 2,100, 99% lay over the mean of the two neighbouring charges in HSE06, and a neutral H atom by 1.7 to 3.2 eV. In eight small radicals in r²SCAN, each element's largest principal values were on average within 3% of those of PySCF with all electrons. In another, whose spin lies in a p orbital of O, r²SCAN's isotropic part there was 50% too large, and HSE06's 4%. At a Zn with spin in its d shell, the core's term that is left out can exceed the isotropic coupling. In six defects' cells in r²SCAN, four k-points moved the largest isotropic coupling by at most 3%, though in three the gap closed, so a larger cell, which wasn't tried, might not hold the electron so. LAK's and HSE06's values are at r²SCAN's structure, and would differ at their own. No second code has repeated a film. Against the largest principal values at ten nuclei, of interstitial Zn in ZnSe, H in CaF₂, muonium in MgO and the radicals ZnH, GaO and InO, HSE06's median miss was 5%, with eight within 30%, which passes our bars of 15% and three quarters. r²SCAN's was 5%, and LAK's 6%. But the only Ga and In among them, in GaO and InO, were 46 and 68% too small in HSE06, 30 and 44% in r²SCAN, and 10 and 12% in LAK. We found no measured coupling of a vacancy, or in a film. Sites with no such form, which can be most of them, give no value. Two sites that lead to one form count once, and a quantity is over those that have it in all its methods. The methods share their atoms, so they can agree on a difference that is only the sample's scatter."], "members": [{"member": "In:Ga:Zn = 1:0:1, cooled at 10 K/ps", "note": "Over 10 values, with a standard error of about 38. In 8, the form relaxes to another structure in HSE06, and ionises.", "r²SCAN": 671.0, "LAK": 655.0, "HSE06": 793.0}, {"member": "In:Ga:Zn = 2:1:2, cooled at 10 K/ps", "note": "Over 6 values, with a standard error of about 65. In 6, the form relaxes to another structure in HSE06, and ionises.", "r²SCAN": 784.0, "LAK": 772.0, "HSE06": 886.0}, {"member": "In:Ga:Zn = 1:1:1, cooled at 10 K/ps", "note": "Over 17 values, with a standard error of about 53. In 9, the form relaxes to another structure in HSE06, and ionises. In 2, the form relaxes to another structure in HSE06.", "r²SCAN": 866.0, "LAK": 856.0, "HSE06": 952.0}, {"member": "In:Ga:Zn = 1:2:1, cooled at 10 K/ps", "note": "Over 9 values, with a standard error of about 46. In 1, the form relaxes to another structure in HSE06, and ionises. In 3, the form relaxes to another structure in HSE06.", "r²SCAN": 1025.0, "LAK": 1019.0, "HSE06": 1072.0}], "agreement": {"margin": 92.0, "all methods": {"on_each_member's_sign": {"agree": 4, "disagree": 0}, "on_each_pair's_order": {"agree": 5, "disagree": 0, "too_close_to_tell": 1}}, "LAK against r²SCAN": {"on_each_member's_sign": {"agree": 4, "disagree": 0}, "on_each_pair's_order": {"agree": 5, "disagree": 0, "too_close_to_tell": 1}, "mean_difference": -11.0, "mean_absolute_difference_as_percent_of_the_mean_size": 1.3, "mean_absolute_difference_in_changes_between_members_as_percent_of_their_mean_size": 2.8}, "HSE06 against r²SCAN": {"on_each_member's_sign": {"agree": 4, "disagree": 0}, "on_each_pair's_order": {"agree": 5, "disagree": 0, "too_close_to_tell": 1}, "mean_difference": 89.2, "mean_absolute_difference_as_percent_of_the_mean_size": 10.7, "mean_absolute_difference_in_changes_between_members_as_percent_of_their_mean_size": 21.1}}}, {"quantity": "the mean over a film of ⁶⁷Zn's isotropic coupling at the metal with the most spin at charge 0 (with a neutral H atom or a hole on O), in MHz", "methods_and_checks": ["Plane-wave PAW DFT in VASP 6.6.1, with the potentials In_d, Ga_d_GW, Zn, O and H, at 450 eV, in a periodic amorphous cell of about 72 metal atoms, made self-consistent at the one k-point (¼, ¼, ¼). Each run begins with a rough one in PBEsol, which in a charged cell gives a BRMIX warning, as it starts from neutral atoms. Every run is a single point at a structure that r²SCAN relaxed in our DFT code, in a cell that a learned potential had quenched. A defect's structure is a minimum from a search about one site. It needn't be the lowest there, nor its charge the stable one. The cell has one defect for about 100 O, and a uniform background cancels any charge. Its O are matched to the perfect film's by the least movement, which also names any vacant site, and a distance from the defect is from the nearest of that site and its H. r²SCAN and LAK are meta-GGAs, and HSE06 is a screened hybrid. A hyperfine coupling, as ESR or ENDOR sees it, is between the cell's one unpaired electron and a nucleus, with the atoms at rest, scalar relativity and no spin–orbit coupling. It has an isotropic (Fermi contact) part and a dipolar one, and its principal values include both. The core's polarisation is included for O, and left out for the metals. The nuclear g-factors are 5.586 for ¹H, −0.758 for ¹⁷O, 1.231 for ¹¹⁵In, 1.344 for ⁶⁹Ga and 0.350 for ⁶⁷Zn, from PySCF's table. An atom's spin is that within its own sphere, so the atoms' spins add up to less than one, and H's small sphere holds only about 37% of a neutral H atom's. The spread is the share of the atoms over which the spin lies, by the participation ratio of their spins' sizes. The pattern's standard deviation is that in field of all the ESR lines together, resolved splittings included, from the couplings of all the cell's In, Ga and H, taken as those isotopes, over all directions, at a g of 2 and in a much greater field. It isn't one line's width, and where one nucleus gives most of it, ESR may see separate lines. In, Ga and Zn count as bonded to O within 2.65, 2.35 and 2.5 Å, and to H within 2.45, 2.2 and 2.25, and H to O within 1.3. Such a form is almost never the stable one, and many sites have none. Of about 2,100, 99% lay over the mean of the two neighbouring charges in HSE06, and a neutral H atom by 1.7 to 3.2 eV. In eight small radicals in r²SCAN, each element's largest principal values were on average within 3% of those of PySCF with all electrons. In another, whose spin lies in a p orbital of O, r²SCAN's isotropic part there was 50% too large, and HSE06's 4%. At a Zn with spin in its d shell, the core's term that is left out can exceed the isotropic coupling. In six defects' cells in r²SCAN, four k-points moved the largest isotropic coupling by at most 3%, though in three the gap closed, so a larger cell, which wasn't tried, might not hold the electron so. LAK's and HSE06's values are at r²SCAN's structure, and would differ at their own. No second code has repeated a film. Against the largest principal values at ten nuclei, of interstitial Zn in ZnSe, H in CaF₂, muonium in MgO and the radicals ZnH, GaO and InO, HSE06's median miss was 5%, with eight within 30%, which passes our bars of 15% and three quarters. r²SCAN's was 5%, and LAK's 6%. But the only Ga and In among them, in GaO and InO, were 46 and 68% too small in HSE06, 30 and 44% in r²SCAN, and 10 and 12% in LAK. We found no measured coupling of a vacancy, or in a film. Sites with no such form, which can be most of them, give no value. Two sites that lead to one form count once, and a quantity is over those that have it in all its methods. The methods share their atoms, so they can agree on a difference that is only the sample's scatter."], "members": [{"member": "In:Ga:Zn = 1:0:1, cooled at 10 K/ps", "note": "Over 10 values, with a standard error of about 5. In 8, the form relaxes to another structure in HSE06, and ionises.", "r²SCAN": -41.0, "LAK": -42.0, "HSE06": -46.0}, {"member": "In:Ga:Zn = 2:1:2, cooled at 10 K/ps", "note": "Over 6 values, with a standard error of about 11. In 6, the form relaxes to another structure in HSE06, and ionises.", "r²SCAN": -32.0, "LAK": -33.0, "HSE06": -30.0}, {"member": "In:Ga:Zn = 1:1:1, cooled at 10 K/ps", "note": "Over 17 values, with a standard error of about 6. In 9, the form relaxes to another structure in HSE06, and ionises. In 2, the form relaxes to another structure in HSE06.", "r²SCAN": -38.0, "LAK": -40.0, "HSE06": -37.0}, {"member": "In:Ga:Zn = 1:2:1, cooled at 10 K/ps", "note": "Over 7 values, with a standard error of about 10. In 1, the form relaxes to another structure in HSE06, and ionises. In 3, the form relaxes to another structure in HSE06.", "r²SCAN": -27.0, "LAK": -30.0, "HSE06": -20.0}], "agreement": {"margin": 15.0, "all methods": {"on_each_member's_sign": {"agree": 4, "disagree": 0}, "on_each_pair's_order": {"agree": 0, "disagree": 0, "too_close_to_tell": 6}}, "LAK against r²SCAN": {"on_each_member's_sign": {"agree": 4, "disagree": 0}, "on_each_pair's_order": {"agree": 0, "disagree": 0, "too_close_to_tell": 6}, "mean_difference": -1.75, "mean_absolute_difference_as_percent_of_the_mean_size": 5.1, "mean_absolute_difference_in_changes_between_members_as_percent_of_their_mean_size": null}, "HSE06 against r²SCAN": {"on_each_member's_sign": {"agree": 4, "disagree": 0}, "on_each_pair's_order": {"agree": 0, "disagree": 0, "too_close_to_tell": 6}, "mean_difference": 1.25, "mean_absolute_difference_as_percent_of_the_mean_size": 10.9, "mean_absolute_difference_in_changes_between_members_as_percent_of_their_mean_size": null}}}]}